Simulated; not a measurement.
{"formula": "Zr5Si3", "space_group": "P6_3/mcm", "property": "relaxed structure and ground state", "method": {"name": "r²SCAN0", "program": "dft", "in_general": "The crystal is relaxed with density functional theory in a plane-wave PAW code, using r²SCAN0, a hybrid of r²SCAN with a quarter of exact exchange, with spin. DFT starts from a learned potential's guess (PET-MAD or PET-OMat) where that lies near the starting structure, and from the starting structure too where the guess goes far. A few collinear magnetic orders are tried wherever a moment survives, and the relaxation keeps the starting symmetry unless such an order lowers it. All this is at 0 K, for perfectly ordered crystals, without zero-point energy, spin–orbit coupling, a Hubbard U or long-range dispersion forces. Here r²SCAN relaxes each crystal first and searches its magnetic orders. r²SCAN0 then relaxes it again on a coarser k-mesh, and its energy is corrected to the usual mesh by the change that r²SCAN shows between the two. In HSE06, where we tested it, that leaves an error of about 2 meV per atom in an insulator, and up to 20 in a metal. Where both functionals give a crystal no moments and a gap of over 0.15 eV, and r²SCAN shows that the coarser mesh displaces its structure, that is corrected in the same way."}, "notes": ["r²SCAN0 began from r²SCAN's result, and ran on a coarser k-mesh. Its energy is corrected to the usual mesh by the change that r²SCAN shows between the two, which in a metal leaves it uncertain by 5 to 20 meV per atom."], "values": {"volume_Å3_per_atom": 19.08, "density_g_per_cm3": 5.88, "formation_energy_eV_per_atom": -0.945, "band_gap_eV": 0.0, "magnetic_order": "none"}, "structure": {"cell": {"a": 7.971, "c": 5.549}, "sites": [["Zr", "4d", "1/3", "2/3", 0], ["Zr", "6g", 0.2546, 0, 0.25], ["Si", "6g", 0.6109, 0, 0.25]], "relaxed_in": "r²SCAN0", "starting_structure": "a measured one from the Crystallography Open Database", "before_relaxation": {"space_group": "P6_3/mcm", "cell": {"a": 7.886, "c": 5.558}, "sites": [["Zr", "4d", "1/3", "2/3", 0], ["Zr", "6g", 0.25, 0, 0.25], ["Si", "6g", 0.61, 0, 0.25]]}}, "measured": ["Measured at an unlisted temperature: a = 7.886 Å and c = 5.558 Å (Monatshefte für Chemie 84, 677, 1953; COD 1540890). The relaxed volume is 2.0% larger. In the measured cell, the relaxed fractional coordinates put every atom within 0.04 Å of its measured place."], "notes_on_the_results": {"notes": ["Relaxed Zr₅Si₃: space group P6_3/mcm, 16 atoms in the primitive cell, 19.08 Å³ per atom, 5.88 g/cm³", "Neighbours: Zr1 has 8 Zr (2 at 2.77 and 6 at 3.32 Å) and 6 Si at 2.83 Å. Zr2 has 5 Si (2 at 2.73, 1 at 2.84 and 2 at 2.97 Å) and 10 Zr (4 at 3.32, 4 at 3.44 and 2 at 3.52 Å). Si has 9 Zr at 2.73 to 2.97 Å. The shortest Si–Si distance is 3.29 Å.", "Formation energy: −0.945 eV per atom, from ω-Zr (space group P6/mmm; r²SCAN0 puts this form 18 meV per atom lower than hcp Zr) and Si (space group Fd-3m).", "Magnetism: no moments. No lower state with moments came from a search in r²SCAN.", "r²SCAN had relaxed the crystal to 19.29 Å³ per atom.", "Band gap (r²SCAN0): none, so it is a metal."]}, "run_times": {"this_calculation": ["r²SCAN single point, 11 runs (16 atoms): from 6 s (175 k-points, light settings) to 53 s (175 k-points, spin-polarised, light settings) on 4 vCPUs, summing to 4.6 min.", "r²SCAN single point, 4 runs: from 6 s (16 atoms, 441 k-points) to 2.6 min (32 atoms, 100 k-points, spin-polarised, light settings) on 16 vCPUs (AMD EPYC), summing to 3.6 min.", "r²SCAN relaxation (16 atoms, 175 k-points, 4 steps): 31 s on 16 vCPUs (AMD EPYC).", "r²SCAN0 relaxation (16 atoms, 80 k-points, 4 steps): 3.7 min on 16 vCPUs (AMD EPYC).", "Together these used 2.4 vCPU-hours."]}}